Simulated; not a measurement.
{"formula": "YAuAl", "space_group": "P-62m", "property": "Bader charges", "method": {"name": "r²SCAN, with Bader's analysis of the density", "program": "our DFT code", "known_error": "In our tests on over 100 crystals, our DFT code's and VASP's mean charges of an element differed by 0.01 e in the median, and by about 0.3 e at most, in perchlorates, where our DFT code's match a calculation with all the electrons."}, "notes": ["Sites are numbered by element in the order of the structure's list, and are given only where an element's atoms differ by 0.05 e or more.", "A Bader charge is not an oxidation state: in a salt it's usually smaller, and in an alloy it also counts how the atoms share the space.", "Our own script averages the atoms' charges, and gives any maximum of the density on a bond between two like atoms of a non-metal or metalloid to those atoms.", "Electrons between the atoms, as in an electride, count as an atom's unless the density has a maximum there.", "The values leave out spin–orbit coupling."], "caution": "The crystal's structure or ground state is in some doubt; see the notes after the results.", "structure": {"cell": {"a": 7.262, "c": 4.099}, "sites": [["Y", "3f", 0.4147, 0, 0], ["Au", "1a", 0, 0, 0], ["Au", "2d", "1/3", "2/3", 0.5], ["Al", "3g", 0.7613, 0, 0.5]], "relaxed_in": "r²SCAN", "starting_structure": "a calculated one from the Alexandria database"}, "values": {"mean_charges_e": {"Y": 1.72, "Au": -2.69, "Al": 0.97}, "charges_of_unlike_sites_e": {"Au1": -3.27, "Au2": -2.4}, "mean_basin_volumes_Å3": {"Y": 15.4, "Au": 33.4, "Al": 13.5}}, "ground_state": {"method": "r²SCAN", "program": "our DFT code", "energy_above_hull_meV_per_atom": 12, "magnetic_order": "none"}, "notes_on_the_results": {"notes": ["The remaining notes are on the crystal's structure and ground state.", "The crystal lies 12 meV per atom above another structure of this formula, one from the Materials Project in space group Pnma."]}, "run_times": {"this_property": ["Our DFT code, r²SCAN single point with Bader charges (9 atoms, 588 k-points): 32 s on 4 vCPUs (AMD EPYC)."]}}